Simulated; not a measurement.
{"property": "core-level binding energies and their shifts (XPS)", "surface": "hydroxylated anatase TiO₂(001), with 4.7 terminal OH per nm²", "species": "What this step leaves on the surface.", "step": "Co-reactant's ligand exchange, on hydroxylated anatase TiO₂(001), with 4.7 terminal OH per nm²: first Ti(C₅Me₅)(OMe)₃ binds at O–H and loses OMe as MeOH; and in this step H₂O replaces the grafted group's OMe with OH, releasing MeOH", "equation": "O–Ti(C₅Me₅)(OMe)₂* + H₂O → O–Ti(C₅Me₅)(OH)(OMe)* + MeOH", "notation": "A star marks what is bound to the surface. The atoms before a grafted atom count the surface's hydrogens that its ligands have taken, and it may be bonded to more. C₅Me₅ is pentamethylcyclopentadienyl and OMe is methoxo.", "molecules": ["Ti(C₅Me₅)(OMe)₃, trimethoxo(pentamethylcyclopentadienyl)titanium", "H₂O, water", "MeOH, methanol"], "structure_from": "r²SCAN+rVV10 in our DFT code relaxed it, after a search with a learned potential. In that functional the step's energy is +0.01 eV, where a negative one is downhill. That doesn't show that the step occurs, and the product may have lower forms.", "series": ["Core levels after a step on several surfaces: first Ti(C₅Me₅)(OMe)₃ binds at X–H and loses OMe as MeOH; and in this step H₂O replaces the grafted group's OMe with OH, releasing MeOH, changing the surface", "Core levels after a step on hydroxylated anatase TiO₂(001), with 4.7 terminal OH per nm²: first a precursor of Ti binds at O–H and loses OMe as MeOH; and in this step H₂O replaces the grafted group's OMe with OH, releasing MeOH, changing the rest of the precursor"], "slab": "The slab was cut from the bulk crystal, with 4 trilayers, of which the lowest 2 are held. Split water has opened every third row of its Ti–O–Ti bridges, at places that were sought with the learned potential PET-MAD and ranked in r²SCAN+rVV10. Its back has the same ending, which is held too. Here its cell has 80 O, 37 Ti, 30 H and 11 C in all, on 1.28 nm², which makes 0.78 of the added species per nm². The spacing of the opened rows is this cell's, and the slab leaves out the real clean face's reconstruction. One OH in six gives no hydrogen bond.", "definition": "A binding energy is the energy that takes one electron out of that atom's core shell, with the other electrons relaxed and the nuclei held, as in the main line of an X-ray photoelectron spectrum (XPS). It counts from the clean face's vacuum level, with the substrate's own lines held where they are on the clean face, as spectra are aligned in practice. A measured spectrum counts from the sample's Fermi level, and so lies several eV lower, so it's the distances between the lines here, the substrate's included, that compare with one. A shift is this line less the other, so that a positive one is a higher binding energy. Its initial-state part is the change in the depth of the shell's Kohn–Sham level without a hole, and its final-state part is the rest, which is negative where the hole is better screened. Satellites, multiplets and vibrations are left out.", "method": "Plane-wave PAW DFT in VASP 6.6.1, in r²SCAN, HSE06 and PBEsol, all on that one structure, with a cutoff of 450 eV, real-space projectors, Gaussian smearing of 0.05 eV, a shifted 2×2 mesh, and the Coulomb kernel cut off across the vacuum. The PAW files are O, Ti_sv, H and C. Each energy is the difference of two self-consistent total energies, with and without the hole (ΔSCF). The hole is spherical and has no spin, and the rest of the core is frozen. The runs have no spin. The electron leaves the slab. Our own classical correction turns the thin slab, with a hole in every cell, into a thick solid with one hole. It treats the hole as a charge in a layered dielectric (after Komsa and Pasquarello, Phys. Rev. Lett. 110, 095505, 2013), whose permittivity is the slab's own answer to a field in r²SCAN. With a hole the bands' fillings are held, with few or no empty bands, so VASP's warnings of too few bands and of their order are expected. The energy is minimised until a step gains under 3 meV, or for at most 16 steps (twice, if those still gain over 30), in PBEsol from the ground state's orbitals, and then in each other functional from the last one's. That aims at the state which grows out of the ground state, though where the hole pulls an empty level down, electrons can drift into it. HSE06 took one point of that mesh, plus r²SCAN's change from there to the whole mesh. Charges are Bader's, from critic2, and count the hole's own. They're only a rough guide to a shift, since a hole makes its atom's basin swell, and the border between two atoms of one element moves easily. So a species' gain of Bader electrons overstates what the hole draws from the slab, most of all where its atom is bonded to the surface. A bond here is a distance within about 0.4 Å of the sum of two covalent radii.", "scale": "The calculation gives only differences, so each functional is made to match one measured line of each element, which no shift depends on: Ti 2p3/2 at 453.8 eV from the Fermi level in titanium (as given by the X-Ray Data Booklet), with HSE06 made to match r²SCAN on TiCl4 gas instead; O 1s at 539.9 eV in H2O gas (as given by Ozaki et al., 2016); C 1s at 290.84 eV in CH4 gas (as given by Wang and Chong, 2025). ", "known_errors": "Our lab check was on OH, water and small molecules on oxides, half of them on TiO₂. r²SCAN missed 14 measured shifts between two lines of one element in one sample by 0.30 eV on average, or 11% of their mean size (HSE06 by 0.31 eV and PBEsol by 0.29 eV), and by 1.1 at most, and had the right sign in 14 of the 14 of 0.2 eV or more. It missed 4 distances between lines of unlike elements by 0.34 eV on average, or 0.16% (HSE06 by 0.26 eV and PBEsol by 0.53 eV), and by 0.5 at most. That met our own marks. It had no case like this one, with such a species on this sort of substrate, so these values' errors may be larger. A transition metal's own line in a compound is less sure: r²SCAN missed 6 measured shifts of Ti, Cr, Fe and Co between gases by 0.45 eV on average, or 18% (HSE06 by 0.30 eV). The scale of Ti is set in a metallic crystal, and carries over to other materials less well. On such scales r²SCAN's binding energies of gases were off from measurements by -0.1 to +0.1 eV for Sn, -1.2 to -0.3 eV for Ti, -1.1 to -0.3 eV for Cr, +0.3 to +0.4 eV for Fe and +0.2 to +0.9 eV for Co (at most 0.3%), and no other element was tested. A distance between such a line and another element's has that error too, and shifts between like compounds should be surer. On the molecules by which we chose the PAW files, r²SCAN's shifts differed on average from those of all-electron PySCF, whose whole core relaxes, by 0.09 eV for Ti (3%; 3 molecules; 0.10 eV in the final-state part alone), 0.03 eV for O (2%; 8 molecules; 0.05 eV in the final-state part alone) and 0.05 eV for C (1%; 10 molecules; 0.03 eV in the final-state part alone). In tests on a few insulators and semiconductors, a line moved by 0.03 eV on average and 0.16 at most with the holes twice as far apart, at the same coverage (21 holes, in PBEsol); by 0.03 eV on average and 0.10 at most with a thicker slab (9 holes, in PBEsol); by 0.01 eV on average and 0.08 at most with a finer k-mesh (15 holes, in PBEsol); by 0.03 eV on average and 0.13 at most with a cutoff of 600 eV and exact projectors (9 holes, in r²SCAN). Between our thin slabs of one compound, the distance of the substrate's own lines from each other varies by up to about 0.4 eV (0.7 in SrTiO₃). No shift of a surface species from a free molecule was checked against measurements, and such a one also has the error of the face's vacuum level. The lines are for this coverage, and include the field of the species in the other cells. In three PBEsol tests outside metals, a quarter of the coverage moved a line by 0.14 to 0.37 eV, or 14 to 27% of the species' change to the vacuum level. A line also depends on its structure: bonds 0.02 Å shorter moved one molecule's Hf 4f by 0.22 eV.", "substrate": {"about": "Its own lines are of a hole on one atom near the clean slab's middle, which is only 5 Å under its outermost atoms, moved by their initial-state shifts to the mean of that element's atoms there.", "binding_energy_eV": {"Ti 2p3/2": {"r²SCAN": 463.5, "HSE06": 463.84, "PBEsol": 463.03}, "O 1s": {"r²SCAN": 535.65, "HSE06": 535.76, "PBEsol": 535.69}}, "standard_deviation_of_those_atoms'_levels_in_r²SCAN_eV": {"Ti": 0.06, "O": 0.12}, "electronic_permittivity_in_the_slab's_middle_in_r²SCAN": 5.7, "change_of_the_vacuum_level_from_the_clean_face's_in_r²SCAN_eV": -1.49}, "lines": [{"line": "Ti 2p3/2", "atom": "Ti1", "which_is": "Ti in C11H19O2Ti, bonded to 2 O and 5 C, and to O of the surface", "atoms_like_it_with_itself": 1, "bond_lengths_ang": {"O": [1.78, 2.0], "C": [2.32, 2.37, 2.38, 2.41, 2.42], "surface O": [1.83]}, "height_over_the_clean_face's_outermost_heavy_atom_ang": 1.4, "binding_energy_eV": {"r²SCAN": 462.43, "HSE06": 462.46, "PBEsol": 462.15}, "shifts": [{"from": "the substrate's own line", "eV": {"r²SCAN": -1.06, "HSE06": -1.38, "PBEsol": -0.89}, "initial-state_part_in_r²SCAN_eV": -1.06, "final-state_part_in_r²SCAN_eV": 0.0}, {"from": "free Ti(C5Me5)(OMe)3's Ti bonded to 3 O and 5 C", "eV": {"r²SCAN": 0.96, "HSE06": 0.99, "PBEsol": 0.91}, "initial-state_part_in_r²SCAN_eV": 1.97, "final-state_part_in_r²SCAN_eV": -1.01}], "in_r²SCAN": {"bader_charge_without_and_with_the_hole_e": [2.09, 1.83], "species'_gain_of_bader_electrons_with_the_hole": 0.33, "correction_for_the_hole's_images_already_included_eV": 3.0}}, {"line": "O 1s", "atom": "O2", "which_is": "O in C11H19O2Ti, bonded to H and Ti, and to Ti of the surface", "atoms_like_it_with_itself": 1, "bond_lengths_ang": {"H": [0.96], "Ti": [2.0], "surface Ti": [2.05]}, "height_over_the_clean_face's_outermost_heavy_atom_ang": 0.4, "binding_energy_eV": {"r²SCAN": 537.56, "HSE06": 537.64, "PBEsol": 537.49}, "shifts": [{"from": "the substrate's own line", "eV": {"r²SCAN": 1.91, "HSE06": 1.89, "PBEsol": 1.81}, "initial-state_part_in_r²SCAN_eV": 0.66, "final-state_part_in_r²SCAN_eV": 1.25}, {"from": "free H2O's O bonded to 2 H", "eV": {"r²SCAN": -2.34, "HSE06": -2.26, "PBEsol": -2.41}, "initial-state_part_in_r²SCAN_eV": 1.36, "final-state_part_in_r²SCAN_eV": -3.7}], "in_r²SCAN": {"bader_charge_without_and_with_the_hole_e": [-1.27, -0.81], "species'_gain_of_bader_electrons_with_the_hole": 0.22, "correction_for_the_hole's_images_already_included_eV": 2.81}}, {"line": "C 1s", "atom": "C3", "which_is": "C in C11H19O2Ti, bonded to 3 H and O", "atoms_like_it_with_itself": 1, "bond_lengths_ang": {"H": [1.09, 1.09, 1.09], "O": [1.4]}, "height_over_the_clean_face's_outermost_heavy_atom_ang": 2.1, "binding_energy_eV": {"r²SCAN": 291.76, "HSE06": 291.82, "PBEsol": 291.66}, "shifts": [{"from": "free Ti(C5Me5)(OMe)3's C bonded to 3 H and O", "eV": {"r²SCAN": 0.3, "HSE06": 0.36, "PBEsol": 0.26}, "initial-state_part_in_r²SCAN_eV": 1.3, "final-state_part_in_r²SCAN_eV": -1.0}], "in_r²SCAN": {"bader_charge_without_and_with_the_hole_e": [0.5, -0.55], "species'_gain_of_bader_electrons_with_the_hole": 0.14, "correction_for_the_hole's_images_already_included_eV": 2.98}}, {"line": "O 1s", "atom": "O4", "which_is": "O in C11H19O2Ti, bonded to C and Ti", "atoms_like_it_with_itself": 1, "bond_lengths_ang": {"C": [1.4], "Ti": [1.78]}, "height_over_the_clean_face's_outermost_heavy_atom_ang": 1.5, "binding_energy_eV": {"r²SCAN": 536.93, "HSE06": 536.92, "PBEsol": 537.01}, "shifts": [{"from": "the substrate's own line", "eV": {"r²SCAN": 1.28, "HSE06": 1.16, "PBEsol": 1.33}, "initial-state_part_in_r²SCAN_eV": 0.36, "final-state_part_in_r²SCAN_eV": 0.92}, {"from": "free Ti(C5Me5)(OMe)3's O bonded to C and Ti", "eV": {"r²SCAN": 0.71, "HSE06": 0.73, "PBEsol": 0.65}, "initial-state_part_in_r²SCAN_eV": 1.89, "final-state_part_in_r²SCAN_eV": -1.18}], "in_r²SCAN": {"bader_charge_without_and_with_the_hole_e": [-1.12, -0.69], "species'_gain_of_bader_electrons_with_the_hole": 0.18, "correction_for_the_hole's_images_already_included_eV": 2.94}}, {"line": "C 1s", "atom": "C5", "which_is": "C in C11H19O2Ti, bonded to 3 C and Ti", "atoms_like_it_with_itself": 5, "bond_lengths_ang": {"C": [1.41, 1.43, 1.49], "Ti": [2.41]}, "height_over_the_clean_face's_outermost_heavy_atom_ang": 3.2, "binding_energy_eV": {"r²SCAN": 290.35, "HSE06": 290.54, "PBEsol": 290.4}, "shifts": [{"from": "free Ti(C5Me5)(OMe)3's C bonded to 3 C and Ti", "eV": {"r²SCAN": 0.79, "HSE06": 0.84, "PBEsol": 0.71}, "initial-state_part_in_r²SCAN_eV": 1.64, "final-state_part_in_r²SCAN_eV": -0.85}], "in_r²SCAN": {"bader_charge_without_and_with_the_hole_e": [-0.11, -1.26], "species'_gain_of_bader_electrons_with_the_hole": 0.19, "range_of_the_like_atoms'_initial-state_shifts_from_this_one_eV": [-0.09, 0.06], "correction_for_the_hole's_images_already_included_eV": 3.08}}, {"line": "C 1s", "atom": "C6", "which_is": "C in C11H19O2Ti, bonded to 3 H and C", "atoms_like_it_with_itself": 2, "bond_lengths_ang": {"H": [1.09, 1.09, 1.1], "C": [1.49]}, "height_over_the_clean_face's_outermost_heavy_atom_ang": 2.1, "binding_energy_eV": {"r²SCAN": 290.51, "HSE06": 290.6, "PBEsol": 290.42}, "shifts": [{"from": "free Ti(C5Me5)(OMe)3's C bonded to 3 H and C", "eV": {"r²SCAN": 0.18, "HSE06": 0.23, "PBEsol": 0.11}, "initial-state_part_in_r²SCAN_eV": 1.14, "final-state_part_in_r²SCAN_eV": -0.96}], "in_r²SCAN": {"bader_charge_without_and_with_the_hole_e": [0.02, -1.11], "species'_gain_of_bader_electrons_with_the_hole": 0.12, "correction_for_the_hole's_images_already_included_eV": 2.98}}, {"line": "C 1s", "atom": "C7", "which_is": "C in C11H19O2Ti, bonded to 3 H and C", "atoms_like_it_with_itself": 3, "bond_lengths_ang": {"H": [1.09, 1.09, 1.09], "C": [1.49]}, "height_over_the_clean_face's_outermost_heavy_atom_ang": 4.4, "binding_energy_eV": {"r²SCAN": 291.24, "HSE06": 291.33, "PBEsol": 291.16}, "shifts": [{"from": "free Ti(C5Me5)(OMe)3's C bonded to 3 H and C", "eV": {"r²SCAN": 0.91, "HSE06": 0.96, "PBEsol": 0.84}, "initial-state_part_in_r²SCAN_eV": 1.65, "final-state_part_in_r²SCAN_eV": -0.74}], "in_r²SCAN": {"bader_charge_without_and_with_the_hole_e": [0.11, -1.11], "species'_gain_of_bader_electrons_with_the_hole": 0.16, "range_of_the_like_atoms'_initial-state_shifts_from_this_one_eV": [-0.11, 0.05], "correction_for_the_hole's_images_already_included_eV": 3.26}}, {"line": "Ti 2p3/2", "atom": "Ti8", "which_is": "surface Ti bonded to 5 O, and to O of the species", "atoms_like_it_with_itself": 1, "bond_lengths_ang": {"O": [1.89, 1.89, 1.92, 1.93, 2.04], "species O": [2.05]}, "height_over_the_clean_face's_outermost_heavy_atom_ang": -1.6, "doubt": "Its energy was slow to settle, probably as electrons drifted into a level that the hole pulls down. So every functional's value may include some or all of that transfer, and a measured line may be split, or lie higher. ", "binding_energy_eV": {"r²SCAN": 463.5, "HSE06": 463.9, "PBEsol": 463.09}, "shifts": [{"from": "the substrate's own line", "eV": {"r²SCAN": 0.0, "HSE06": 0.06, "PBEsol": 0.05}, "initial-state_part_in_r²SCAN_eV": -0.02, "final-state_part_in_r²SCAN_eV": 0.02}], "in_r²SCAN": {"bader_charge_without_and_with_the_hole_e": [2.35, 2.12], "correction_for_the_hole's_images_already_included_eV": 2.67}}, {"line": "O 1s", "atom": "O9", "which_is": "surface O bonded to Ti, and to Ti of the species", "atoms_like_it_with_itself": 1, "bond_lengths_ang": {"Ti": [1.84], "species Ti": [1.83]}, "height_over_the_clean_face's_outermost_heavy_atom_ang": 0.4, "binding_energy_eV": {"r²SCAN": 535.43, "HSE06": 535.45, "PBEsol": 535.52}, "shifts": [{"from": "the substrate's own line", "eV": {"r²SCAN": -0.22, "HSE06": -0.3, "PBEsol": -0.17}, "initial-state_part_in_r²SCAN_eV": -0.37, "final-state_part_in_r²SCAN_eV": 0.15}], "in_r²SCAN": {"bader_charge_without_and_with_the_hole_e": [-1.11, -0.71], "correction_for_the_hole's_images_already_included_eV": 2.79}}], "agreement_of_the_functionals": {"shifts_whose_sign_they_agree_on": 11, "shifts_whose_sign_they_disagree_on": 0, "other_shifts_within_0.1_eV_of_zero_in_one_or_more": 1, "their_mean_span": "0.14 eV, or 16% of the shifts' mean size"}, "clean_face's_top_atoms'_binding_energies_in_r²SCAN_eV": ["O bonded to H and Ti, 0.1 Å deep: 536.17", "O bonded to H and Ti, 0.1 Å deep: 536.97", "Ti bonded to 5 O, 1.7 Å deep: 463.21", "O bonded to 2 Ti, 0.9 Å deep: 535.73", "O bonded to 3 Ti, 1.9 Å deep: 535.79", "O bonded to 3 Ti, 3.5 Å deep: 535.63"], "structure": {"about": "In Å, with z along the outward normal. The atoms with lines are numbered, and the rest of the species and the slab's nearest atoms follow.", "cell_ang": [[11.325, 0.0, 0.0], [0.0, 11.325, 0.0], [0.0, 0.0, 27.0]], "atoms": ["Ti1 0.00 0.00 0.00", "O2 -0.40 1.70 -0.97", "C3 3.05 -0.09 0.67", "O4 1.78 0.06 0.10", "C5 -1.21 1.13 1.75", "C6 -3.42 0.33 0.67", "C7 1.02 1.27 3.02", "Ti8 -0.29 2.14 -2.97", "O9 -0.32 -1.48 -1.02", "C -1.52 2.59 1.75", "C -0.07 0.53 2.32", "C -0.19 -0.88 2.14", "C 0.78 -1.94 2.56", "C -1.44 -1.14 1.50", "C -1.99 -2.49 1.18", "C -2.07 0.11 1.25", "H -2.03 2.88 2.67", "H -2.17 2.88 0.92", "H -0.61 3.20 1.70", "H 0.62 1.79 3.89", "H 1.49 2.02 2.38", "H 1.80 0.60 3.37", "H 1.02 -2.62 1.74", "H 0.35 -2.55 3.37", "H 1.71 -1.51 2.92", "H -1.19 -3.20 0.98", "H -2.58 -2.87 2.01", "H -2.64 -2.46 0.30", "H -4.15 0.49 1.47", "H -3.75 -0.53 0.08", "H -3.45 1.20 0.02", "H 3.21 -1.13 0.94", "H 3.16 0.54 1.55", "H 3.80 0.19 -0.07", "H -0.54 2.53 -0.49", "Ti -0.26 -1.48 -2.86", "O -0.30 3.93 -2.37", "O -0.24 0.25 -3.00", "O -2.15 2.16 -3.44", "O 1.58 2.17 -3.43", "O -0.28 2.18 -5.01", "O 3.43 0.39 -2.40", "O -4.43 -2.35 -1.50", "H -0.90 7.37 -1.46", "O -3.96 0.38 -2.41", "H -4.09 -3.91 -1.42", "O 3.86 -2.28 -1.46", "H -5.40 -2.35 -1.33", "O -0.22 7.17 -2.11", "O -2.18 -1.78 -3.30", "O 1.63 -1.79 -3.32", "Ti 1.55 2.03 -5.40", "Ti -2.12 2.04 -5.41", "Ti -4.03 -1.31 -3.00", "H 3.70 -3.27 -1.43", "Ti 3.50 -1.32 -2.95", "O -3.95 -4.90 -1.46", "Ti -4.05 2.07 -3.13", "Ti -0.29 5.57 -3.09"]}, "run_times": ["the ground state of a slab in VASP, in PBEsol and then r²SCAN, with its answer to a field (158 atoms): 1,467 s on 16 vCPUs (Intel Xeon).", "the ground state of a slab in VASP, in PBEsol and then r²SCAN and then HSE06 (158 atoms): 5,197 s on 16 vCPUs (AMD EPYC).", "a core hole of a slab in VASP, in PBEsol and then r²SCAN, 9 runs (158 atoms): 687 to 3,203 s each on 16 vCPUs (AMD EPYC, Intel Xeon).", "a core hole of a slab in VASP, in PBEsol and then r²SCAN and then HSE06, 9 runs (158 atoms): 2,592 to 4,033 s each on 16 vCPUs (AMD EPYC, Intel Xeon)."]}